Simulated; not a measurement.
{"formula": "LiTl2MnI6", "space_group": "P-1", "property": "relaxed structure and formation energy", "method": {"name": "r²SCAN+U+rVV10 (U = 1.7 eV on Mn)", "program": "our DFT code", "known_error": "On oxides and halides with a U in our tests, it missed measured formation enthalpies by 0.03 eV per atom and volumes by 2% on average. Its competing phases and elements may have used any of our builds. Put on one zero, their energies agreed within 0.13 meV per atom in nine of ten, but about one magnetic run in fifty ended in another state."}, "notes": ["DFT took every step of the relaxation. No distortion of lower symmetry was looked for, except any that an order of spins or orbitals brings, so the crystal may be unstable against one.", "The values with spin–orbit coupling rest on a further run, with no atom moved and the spins started along c. All the others leave it out. In our tests on six compounds, our DFT code and VASP differed by 0.01 eV per atom on average in the coupling's effect on the formation energy.", "The hull is built from a list of measured and predicted phases of these elements, in the same method. Most of those were relaxed by a learned potential and then loosely by DFT, which in a few left the potential's cell as it was.", "The energies of the metals with a U, and of O₂, F₂ and Cl₂, each have a shift that is fitted to measured formation enthalpies.", "A label such as I1 counts that element's sites, in the structure's order.", "The formation energy is relative to bcc Li, hcp Tl, Mn's fitted energy and solid I₂.", "Our list of phases has no other structure of this formula, so none was compared.", "r²SCAN+U+rVV10 can choose the wrong magnetic order, or give one to a crystal that really has none."], "caution": "Some of these results are doubtful; see the notes after them.", "values": {"formation_energy_eV_per_atom": -0.738, "energy_above_hull_meV_per_atom": 92, "band_gap_eV": 0.0, "states_at_fermi_level_per_eV_per_atom": 0.3, "unenhanced_sommerfeld_coefficient_mJ_per_K2_per_mol_of_atoms": 0.71, "density_g_per_cm3": 5.78, "volume_Å3_per_atom": 35.42, "magnetic_order": "ferromagnetic", "kind_of_order_is_decided_in_this_method": false, "net_moment_μB_per_formula_unit": 4.0, "formation_energy_with_spin_orbit_eV_per_atom": -0.7, "band_gap_with_spin_orbit_eV": 0.0, "states_at_fermi_level_with_spin_orbit_per_eV_per_atom": 0.35, "dimensions_of_bonding": 3, "is_polar": false, "nearest_neighbours_Å": {"Mn–I": 2.76, "Li–I": 2.83, "Tl–I": 3.43}, "neighbours": {"Li": "6 I (2 at 2.83, 2 at 2.97 and 2 at 3.01 Å) [LiI₆ octahedron, angles 82 to 98°]", "Tl": "8 I at 3.43 to 4.11 Å [1 more I at 4.43 Å]", "Mn": "6 I (2 at 2.76, 2 at 2.80 and 2 at 2.97 Å) [MnI₆ octahedron]", "I1": "1 Mn at 2.76 Å, 1 Li at 2.97 Å and 2 Tl at 3.50 and 3.67 Å", "I2": "1 Mn at 2.80 Å, 1 Li at 3.01 Å and 3 Tl (1 at 3.44, 1 at 3.71 and 1 at 3.83 Å)", "I3": "1 Li at 2.83 Å, 1 Mn at 2.97 Å and 3 Tl (1 at 3.43, 1 at 3.79 and 1 at 4.11 Å)"}, "lowest_mixture_of_other_formulas": [{"formula": "LiTl3I5", "space_group": "P-62c", "share_of_atoms": 0.54, "formation_energy_eV_per_atom": -0.808, "structure_is_by_analogy": true}, {"formula": "MnI2", "space_group": "P-3m1", "share_of_atoms": 0.3, "formation_energy_eV_per_atom": -0.848, "structure_is_from": "the Materials Project"}, {"formula": "LiI", "space_group": "Fm-3m", "share_of_atoms": 0.08, "formation_energy_eV_per_atom": -1.365, "structure_is_from": "the Materials Project"}, {"formula": "TlI3", "space_group": "Pnma", "share_of_atoms": 0.08, "formation_energy_eV_per_atom": -0.383, "structure_is_from": "the Materials Project"}], "energy_above_that_mixture_meV_per_atom": 92, "lower_form_from_a_second_start": {"space_group": "C2/c", "cell": {"a": 14.23, "b": 7.873, "c": 13.333, "beta": 109.33}, "sites": [["Li", "4e", 0, 0.245, 0.25], ["Tl", "8f", 0.1352, 0.3306, 0.6248], ["Mn", "4c", 0.25, 0.25, 0], ["I", "8f", 0.0781, 0.2299, 0.0772], ["I", "8f", 0.1459, 0.0495, 0.8286], ["I", "8f", 0.1689, 0.4555, 0.3783]]}}, "structure": {"cell": {"a": 7.504, "b": 7.77, "c": 8.126, "alpha": 62.77, "beta": 62.6, "gamma": 62.35}, "sites": [["Li", "1a", 0, 0, 0], ["Tl", "2i", 0.2614, 0.2251, 0.2675], ["Mn", "1h", 0.5, 0.5, 0.5], ["I", "2i", 0.1763, 0.3315, 0.6984], ["I", "2i", 0.2427, 0.8057, 0.6795], ["I", "2i", 0.3328, 0.7626, 0.1661]], "relaxed_in": "r²SCAN+U+rVV10 (U = 1.7 eV on Mn)", "before_relaxation": {"source": "a calculated one from the Alexandria database", "space_group": "P1", "cell": {"a": 7.763, "b": 7.972, "c": 8.478, "alpha": 63.34, "beta": 63.5, "gamma": 64.66}, "sites": [["Li", "1a", 0, 0, 0], ["Tl", "1a", 0.2922, 0.2773, 0.1997], ["Tl", "1a", 0.8533, 0.7203, 0.7499], ["Mn", "1a", 0.5779, 0.339, 0.5652], ["I", "1a", 0.306, 0.5727, 0.3924], ["I", "1a", 0.3712, 0.0659, 0.8725], ["I", "1a", 0.4601, 0.5935, 0.7406], ["I", "1a", 0.7387, 0.1144, 0.3404], ["I", "1a", 0.8846, 0.6685, 0.162], ["I", "1a", 0.9264, 0.1698, 0.6532]]}}, "notes_on_the_results": {"notes": ["The states at the Fermi level are averaged over about 0.1 eV. Its bands overlap so little that this average may be what gives it most of them, so they and the Sommerfeld coefficient are only rough.", "Another state ties with parallel spins, which are shown by convention.", "The crystal's relaxation began in space group P1 with 10 atoms in the primitive cell, and ended within 0.03 Å of the higher symmetry of space group P-1.", "Through its 6 I, Li shares edges with 8 Tl, and corners with 6 Mn. Through its 8 I, Tl shares a face with 1 Mn, edges with 4 Li, 5 Tl and 2 Mn, and corners with 4 Tl and 1 Mn. Through its 6 I, Mn shares faces with 2 Tl, edges with 4 Tl, and corners with 6 Li and 2 Tl.", "Started from a learned potential's guess instead, DFT relaxes the crystal into another form, with space group C2/c and 35.24 Å³ per atom, which is 7 meV per atom lower, and which the energy above the hull doesn't count. That form is ferromagnetic, with moments of up to 4.43 μB within atomic spheres.", "Neighbours in that form: Li has 6 I (2 at 2.87, 2 at 2.95 and 2 at 3.06 Å) [LiI₆ octahedron, angles 81 to 112°]. Tl has 7 I at 3.42 to 3.66 Å. Mn has 6 I (2 at 2.77, 2 at 2.85 and 2 at 2.96 Å) [MnI₆ octahedron]. I1 has 1 Li at 2.87 Å, 1 Mn at 2.96 Å and 2 Tl at 3.42 and 3.56 Å. I2 has 1 Mn at 2.77 Å, 1 Li at 3.06 Å and 2 Tl at 3.43 and 3.47 Å. I3 has 1 Mn at 2.85 Å, 1 Li at 2.95 Å and 3 Tl (1 at 3.59, 1 at 3.61 and 1 at 3.66 Å).", "The other values and the later notes are of the crystal, and not of that form.", "The magnetic order is undecided, since the lowest states are too close to rank with confidence.", "Occupations of the d shells' natural orbitals, out of 1 for each spin, with U = 1.7 eV on Mn: Mn, majority 1.00 × 3, 0.99, 0.91 and minority 0.17, 0.12, 0.04, 0.03 × 2.", "The electrons with a U may settle in several states, and this is the lowest that a search found in this cell.", "It has no gap, as the valence and conduction bands overlap, by at least 0.09 eV.", "With spin–orbit coupling it has no gap, as the valence and conduction bands, of both spins together, overlap by at least 0.14 eV. Without it there is none, as they overlap by at least 0.09 eV. The two overlaps come from different k-points, so a change in them needn't all be the coupling's.", "The crystal comes out as a metal with its U, which suits insulators: a U favours moments, and an order of charges or orbitals that would open a gap can be missed."]}, "run_times": {"relaxation_and_ground_state": ["The learned potential PET-OMat, first guess at the structure, which DFT may not use (10 atoms): 12 s on 4 vCPUs (AMD EPYC).", "Our DFT code, r²SCAN+U+rVV10 single point, 53 runs (spin-polarised): from 12 s (10 atoms, 3×3×3 k-mesh) to 12 min (40 atoms, 84 k-points) on 16 vCPUs (Intel Xeon), summing to 46 min.", "Our DFT code, r²SCAN+U+rVV10 single point, 2 runs (10 atoms, 3×3×3 k-mesh, spin-polarised, light settings): 15 to 28 s each on 4 vCPUs (Intel Xeon).", "Our DFT code, r²SCAN+U+rVV10 search for the lowest filling of the orbitals, 3 runs (10 atoms, 8 k-points, spin-polarised, light settings): 29 to 41 s each on 4 vCPUs (Intel Xeon), summing to 1.8 min.", "Our DFT code, r²SCAN+U+rVV10 search for the lowest filling of the orbitals (40 atoms, 4 k-points, spin-polarised, light settings): 1.8 min on 16 vCPUs (Intel Xeon).", "Our DFT code, r²SCAN+U+rVV10 relaxation, 30 runs (spin-polarised): from 27 s (10 atoms, 48 k-points, 2 steps) to 22 min (40 atoms, 40 k-points, 16 steps) on 16 vCPUs (Intel Xeon), summing to 3.0 h.", "Our DFT code, r²SCAN+U+rVV10 single point with band energies, 5 runs (10 atoms, 360 k-points, spin-polarised): from 71 s (bands at 60 k-points) to 1.9 min (bands at 30 k-points) on 16 vCPUs (Intel Xeon), summing to 8.4 min.", "Our DFT code, r²SCAN+U+rVV10 single point with density of states (10 atoms, 60 k-points, 480-point k-mesh for the density of states, spin-polarised): 2.7 min on 16 vCPUs (Intel Xeon).", "Our DFT code, r²SCAN+U+rVV10+SOC single point with density of states (10 atoms, 60 k-points, 480-point k-mesh for the density of states): 3.0 min on 16 vCPUs (Intel Xeon).", "Our DFT code, r²SCAN+U+rVV10+SOC single point with band energies (10 atoms, 60 k-points, bands at 21 k-points): 78 s on 16 vCPUs (Intel Xeon).", "Together these used 65 vCPU-hours."]}}